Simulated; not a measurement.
{"formula": "Ba2Sb", "space_group": "I4/mmm", "property": "relaxed structure and formation energy", "method": {"name": "r²SCAN+rVV10", "program": "dft", "known_error": "On compounds with a large volume per atom in our tests, it missed measured formation enthalpies by 0.06 eV per atom and volumes by 1.7% on average. Its competing phases and elements may have used one too. Put on one zero, their energies agreed within 0.13 meV per atom in nine of ten, but about one magnetic run in fifty ended in another state."}, "notes": ["A learned potential took the relaxation's first steps, and DFT finished it. No distortion of lower symmetry was looked for, except any that an order of spins or orbitals brings, so the crystal may be unstable against one.", "The values with spin–orbit coupling rest on a further run, with no atom moved. All the others leave it out.", "The hull is built from a list of measured and predicted phases of these elements, in the same method. Most of those were relaxed by a learned potential and then loosely by DFT, which in a few left the potential's cell as it was.", "The states at the Fermi level are averaged over about 0.1 eV.", "A label such as Ba1 counts that element's sites, in the structure's order.", "The formation energy is relative to bcc Ba and rhombohedral Sb.", "Our list of phases has no other structure of this formula, so none was compared."], "caution": "Some of these results are doubtful; see the notes after them.", "structure": {"cell": {"a": 5.195, "c": 18.937}, "sites": [["Ba", "4c", 0, 0.5, 0], ["Ba", "4e", 0, 0, 0.1803], ["Sb", "4e", 0, 0, 0.3661]], "relaxed_in": "r²SCAN+rVV10", "before_relaxation": {"source": "a calculated one from the Materials Project", "space_group": "I4/mmm", "cell": {"a": 5.27, "c": 19.076}, "sites": [["Ba", "4c", 0, 0.5, 0], ["Ba", "4e", 0, 0, 0.1804], ["Sb", "4e", 0, 0, 0.3661]]}}, "values": {"formation_energy_eV_per_atom": -1.1, "energy_above_hull_meV_per_atom": 22, "cohesive_energy_eV_per_atom": 3.52, "band_gap_eV": 0.0, "states_at_fermi_level_per_eV_per_atom": 0.45, "unenhanced_sommerfeld_coefficient_mJ_per_K2_per_mol_of_atoms": 1.06, "density_g_per_cm3": 5.15, "volume_Å3_per_atom": 42.59, "magnetic_order": "none", "kind_of_order_is_decided_in_this_method": false, "list_of_orders": [{"order": "no moments", "energy_meV_per_magnetic_atom": -0.6}, {"order": "parallel spins", "energy_meV_per_magnetic_atom": 0}], "formation_energy_with_spin_orbit_eV_per_atom": -1.101, "band_gap_with_spin_orbit_eV": 0.0, "states_at_fermi_level_with_spin_orbit_per_eV_per_atom": 0.44, "dimensions_of_bonding": 3, "is_polar": false, "nearest_neighbours_Å": {"Ba–Sb": 3.52}, "neighbours": {"Ba1": "4 Sb at 3.63 Å and 8 Ba (4 at 3.67 and 4 at 4.29 Å)", "Ba2": "5 Sb (1 at 3.52 and 4 at 3.78 Å) and 8 Ba (4 at 4.29 and 4 at 4.52 Å)", "Sb": "9 Ba (1 at 3.52, 4 at 3.63 and 4 at 3.78 Å)"}, "lowest_mixture_of_other_formulas": [{"formula": "Ba5Sb3", "space_group": "P6_3/mcm", "share_of_atoms": 0.889, "formation_energy_eV_per_atom": -1.262, "structure_is_from": "the Materials Project"}, {"formula": "Ba", "share_of_atoms": 0.111}], "energy_above_that_mixture_meV_per_atom": 22}, "measured": ["Measured: density 5.23 g/cm³ (La2Sb type, X-ray diffraction)."], "notes_on_the_results": {"notes": ["The relaxed crystal is itself among the listed phases, one from the Materials Project, and the Materials Project or the COD lists a sample in its space group.", "The magnetic order is undecided, since the lowest states are too close to rank with confidence. One of them has a net moment of 0.4 μB per formula unit, and the values are for another.", "This is the lowest state found from five collinear starts. The list's distances and energies, per magnetic atom, are from rougher runs with fewer k-points, on the structure relaxed from parallel spins. With the two compared states relaxed and with the full k-points, this state lies 2.5 meV per magnetic atom below parallel spins. The atoms that count as magnetic here are half of the Ba."]}, "run_times": {"relaxation_and_ground_state": ["r²SCAN+rVV10 single point, 7 runs: from 7 s (6 atoms, 147 k-points, light settings) to 12 s (12 atoms, 64 k-points, spin-polarised, light settings) on 4 vCPUs (AMD EPYC), summing to 66 s.", "r²SCAN+rVV10 single point (12 atoms, 64 k-points, spin-polarised, light settings): 9 s on 16 vCPUs (AMD EPYC).", "r²SCAN+rVV10 relaxation, 3 runs (6 atoms): from 9 s (392 k-points, 5 steps) to 15 s (392 k-points, spin-polarised, 4 steps) on 16 vCPUs (AMD EPYC), summing to 34 s.", "r²SCAN+rVV10 single point with band energies (6 atoms, 243 k-points, bands at 87 k-points): 8 s on 16 vCPUs (AMD EPYC).", "r²SCAN+rVV10 single point with density of states (6 atoms, 64 k-points, 512-point k-mesh for the density of states): 7 s on 4 vCPUs (AMD EPYC).", "r²SCAN+rVV10+SOC single point with density of states (6 atoms, 64 k-points, 512-point k-mesh for the density of states): 12 s on 16 vCPUs (AMD EPYC).", "Together these used 22 vCPU-minutes."]}}